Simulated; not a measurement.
{"formula": "PuSn3", "space_group": "Pm-3m", "property": "surface energy and work function", "of": {"face": "(1 0 0)", "terminations": ["PuSn, with 2 Sn at 2.36 Å beneath it as cut", "2 Sn, with PuSn at 2.36 Å beneath it as cut"]}, "method": {"name": "r²SCAN on a slab", "program": "dft", "known_error": "In our r²SCAN tests on four faces of Fe and Ni, work functions were 0.25 to 1.0 eV too low, and Fe's mean surface energy matched measurement; other magnets' are untested."}, "notes": ["The slab was started in the crystal's magnetic order, and no other was tried at the face.", "Its f electrons can settle in other orbitals than the crystal's, which isn't checked directly. In our tests that moved a metal's surface energy by about 0.1 J/m², and made an oxide's far too high.", "The surface stress is rough: in our test on one face of a metal, it went from 0.8 to 1.9 N/m with the mesh and the thickness.", "The moments are sizes, for each element's outermost atoms, however deep those lie. Each is within a sphere whose radius is about 0.4 of its atom's shortest bond, so a change in that bond at the face changes the value by that alone.", "The cut breaks 18.5 Pu–Sn (3.31 Å) and 18.5 Sn–Sn (3.31 Å) bonds per nm², for the two new faces together.", "The slab's two sides differ, so its energy and stress are their means, and any pair of numbers is in the order of the terminations.", "The slab is bare and stoichiometric. A learned potential (PET-OMat) chose its cut and starting positions, from which r²SCAN relaxed it, with its middle held. A reconstruction may have been missed, and no other thickness was tried.", "The values leave out spin–orbit coupling.", "The remaining notes are on the crystal's structure and ground state.", "A partly filled 5f shell has several states in r²SCAN, and a calculation can end in one that is up to 0.1 eV per atom above the lowest, with another gap and another ranking of the magnetic orders. In our tests, r²SCAN's volumes for metals with moments on plutonium ran from 6% too small to 10% too large.", "The ground state's moments on plutonium are the spins alone, without the orbital moments that spin–orbit coupling brings. The real moments on plutonium, and their order, may be quite different, and in many such metals they vanish.", "DFT can miss strong correlation in the 5f bands of plutonium, so the real states at the Fermi level may be quite different.", "r²SCAN can give a metal moments that are too large, or that the real one lacks, and can choose the wrong order."], "caution": "The crystal's structure or ground state is in some doubt; see the notes after the results.", "values": {"mean_surface_energy_J_per_m2": 0.79, "work_function_eV": [3.43, 4.49], "mean_tensile_surface_stress_averaged_over_directions_N_per_m": 1.3, "outer_atoms_move_out_from_slab_middle_A": [{"Pu": -0.17, "Sn": 0.05}, {"Sn": 0.13}], "moment_within_spheres_of_topmost_atoms_μB": [{"Pu": 5.26}, {"Pu": 5.23}], "their_moment_within_spheres_in_the_crystal_μB": [{"Pu": 5.26}, {"Pu": 5.26}]}, "structure": {"cell": {"a": 4.672}, "sites": [["Pu", "1a", 0, 0, 0], ["Sn", "3c", 0, 0.5, 0.5]], "relaxed_in": "r²SCAN", "starting_structure": "a measured one from the Crystallography Open Database", "slab": {"atoms": 24, "thickness_A": 14.2, "surface_cell": {"a": 6.57, "b": 6.57, "gamma": 90.0}}}, "ground_state": {"method": "r²SCAN", "program": "dft", "energy_above_hull_meV_per_atom": 0, "magnetic_order": "antiferromagnetic"}, "notes_on_the_results": {"notes": ["The remaining notes are on the crystal's structure and ground state.", "In its magnetic order, a distortion strains the crystal by up to 1.0%, which is averaged out in the structure that is given."]}, "run_times": {"this_property": ["The learned potential PET-OMat, first guess at the structure, which DFT may not use (8 atoms): 6 s on 4 vCPUs (AMD EPYC).", "The learned potential PET-OMat, screening and relaxations of candidate slabs, 3 runs (at most 96 atoms): from 30 s (1 face) to 75 s (9 faces) on 16 vCPUs, summing to 2.3 min.", "r²SCAN relaxation in a fixed cell, 5 runs (spin-polarised, cell with vacuum): from 7.2 min (32 atoms, 24 k-points, 4 steps) to 71 min (32 atoms, 24 k-points, 5 steps) on 16 vCPUs, summing to 3.0 h.", "r²SCAN single point, 8 runs (spin-polarised): from 32 s (8 atoms, 1,134 k-points) to 41 min (32 atoms, 54 k-points, cell with vacuum) on 16 vCPUs (Intel Xeon), summing to 82 min.", "r²SCAN single point (32 atoms, 54 k-points, spin-polarised, cell with vacuum): 16 min on 32 vCPUs (Intel Xeon).", "r²SCAN relaxation in a fixed cell, with its SCF unconverged (16 atoms, 48 k-points, spin-polarised, cell with vacuum): 11 min on 16 vCPUs (Intel Xeon).", "Together these used 82 vCPU-hours.", "These runs were for 5 cuts of its faces together."]}}